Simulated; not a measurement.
{"material": "amorphous SiO₂/largely crystalline HfO₂ with an oxide layer of 75% Nb and 25% Sn", "family": "dipole layers between amorphous silica and largely crystalline hafnia", "design": {"dopant": "Nb", "codopant": "Sn", "share": 25}, "added_cations_1e14_per_cm2": {"Nb": 5.44, "Sn": 1.81}, "method": "Learned potentials made this structure. NEP89 quenched the two films, and PET-MAD relaxed them, and then, with every mass set to 25 u, melted the middle of the stack at 5000 K, held it at 3200 K for 4.5 ps, cooled it to 1400 K in 9 ps and then to 100 K, and relaxed it. r²SCAN at 500 eV (PAW, Γ point, dipole correction) then relaxed it for up to 12 steps, towards 0.12 eV/Å. Atoms tagged 0 stayed where the potentials put them, and those tagged 2 moved as one body. The undoped stacks' and crystalline oxides' values were calculated beforehand in the DFT code, with the same PAW files. A threshold shift is the vacuum step of a blank, which is the same stack with a layer of HfO₂, less this stack's.", "check_against_measurements": "This method missed its check: for six elements, differences between mean shifts were 0.32 V off, where 0.25 was allowed and predicting no change gives 0.44. That supports a large change's direction, and not its size. The other quantities are unchecked. No measured shift was compared for Nb. No measured shift was compared for Sn.", "limits": "There is no silicon channel, gate metal or fixed charge, and the layer was put at the interface by hand. The potentials have no explicit long-range electrostatics. PET-MAD's energies favour large dipoles more than r²SCAN's do, so it probably exaggerates differences between layers. The slab's free faces can set its gap. The melt's height is fixed by an assumed volume for each oxide, which the added thickness mostly repeats.", "note": "This is one small glass. Its step scatters from glass to glass by 0.6 to 1.2 V, depending on the layer, so only the mean of many is a prediction. A state's shares are as the DFT code divides it among the atoms, and another division would give other shares.", "zero_of_the_shifts": "The blank only adds HfO₂ to HfO₂, which should shift nothing, yet its vacuum step lies 0.26 ± 0.05 V from that of the stack with no layer, for an unknown cause. So the zero of these shifts is unsure by about that much, and those from the blank were mostly more negative than the measured ones. This layer's mean shift is negative from the blank and positive from the stack with no layer, so the calculation doesn't show which way it moves a threshold.", "threshold_shift_of_all_cells_V": {"mean": -0.261, "standard_error": 0.077, "cells": 123, "mean_from_the_stack_with_no_layer": 0.012}, "r2SCAN": {"vacuum_step_hafnia_less_silica_eV": -1.567, "slab_gap_eV": 3.389, "highest_filled_state_shares": {"O": 0.94, "Si": 0.0, "Hf": 0.02, "Nb": 0.03, "Sn": 0.0}, "lowest_empty_state_shares": {"O": 0.3, "Si": 0.0, "Hf": 0.03, "Nb": 0.66, "Sn": 0.0}, "threshold_shift_V": -0.051, "largest_force_left_eV_per_angstrom": 0.15, "dopants": {"Nb": {"effective_coordination_number": 4.45, "oxygen_bond_angstrom": 1.906, "share_of_its_oxygens_on_Si": 0.12, "share_of_its_oxygens_on_Hf": 0.46}, "Sn": {"effective_coordination_number": 5.83, "oxygen_bond_angstrom": 2.063, "share_of_its_oxygens_on_Si": 0.08, "share_of_its_oxygens_on_Hf": 0.58}}, "Si_O_Si_bridges": 46, "oxygens_on_one_Si": 4, "O_O_bonds": 0}, "structure_from_the_learned_potentials": {"cell_angstrom": [10.5, 10.5, 30.0], "elements": "O O O O Si O Si O O O O O Si O O Si Si Si O Si Si O O O Si O Si O O Si O O O Si O O O O O Si Si O O Si O O O O O Si Si O O O O O O Si Si O Si O O O Si Si O O Si O O Si O O Hf Hf O O O O O O O O O Hf Hf O Hf O Hf Hf Hf Hf O O Hf O Hf O O O O O O O O Hf Hf O Hf Hf Hf O O O Hf O O O O O O Hf O Hf O O O O O O Hf Hf O O O Hf O O O O Hf Hf O O O Nb O Nb O O O O Sn O Nb Sn O O O O O O Nb O O O Nb Nb O", "tags": "101100001101111010111001000011101101111100010001011101000000111001010010112112121122211212111222212212111212222211222221211211111212212111122212111111111111111111111111111", "positions_angstrom": [[6.518, 5.27, 12.69], [8.443, 6.073, 7.982], [9.02, 5.54, 13.201], [5.27, 9.974, 12.03], [9.724, 2.888, 8.463], [2.887, 0.908, 8.168], [4.263, 3.494, 7.135], [10.034, 6.24, 5.972], [0.88, 9.07, 10.279], [1.009, 7.219, 12.298], [4.219, 4.968, 6.469], [10.188, 6.468, 10.307], [3.331, 1.875, 9.416], [4.164, 8.157, 10.32], [1.019, 4.449, 11.74], [7.697, 0.242, 5.993], [10.317, 0.713, 13.115], [8.454, 5.959, 6.349], [4.701, 5.338, 16.885], [1.69, 2.945, 11.788], [5.054, 5.88, 12.411], [3.634, 6.554, 8.33], [2.22, 6.694, 6.166], [10.182, 0.695, 14.74], [1.938, 1.7, 7.081], [7.77, 4.581, 5.758], [6.352, 8.117, 6.252], [4.83, 7.526, 6.108], [7.936, 5.463, 10.542], [5.785, 0.399, 10.799], [6.78, 1.616, 11.113], [3.028, 2.708, 6.379], [8.909, 8.833, 9.193], [9.101, 5.649, 9.424], [8.655, 2.882, 7.276], [9.125, 2.027, 9.763], [4.882, 7.47, 12.743], [2.762, 3.575, 18.751], [2.061, 2.309, 10.342], [8.354, 1.977, 11.22], [7.491, 9.409, 8.636], [9.236, 10.458, 5.549], [0.541, 7.594, 8.067], [1.252, 8.777, 11.862], [6.641, 9.567, 5.52], [3.904, 3.24, 8.728], [10.012, 4.357, 9.098], [6.586, 9.877, 9.857], [6.643, 8.289, 7.835], [3.744, 6.638, 9.918], [7.983, 4.943, 12.102], [2.784, 9.152, 12.233], [7.672, 0.173, 7.627], [2.271, 6.192, 10.331], [0.144, 10.117, 7.834], [0.609, 8.67, 5.666], [5.844, 3.1, 6.964], [0.024, 8.908, 8.915], [0.727, 7.261, 6.466], [7.322, 1.73, 5.441], [0.961, 6.003, 11.212], [8.962, 0.869, 12.235], [4.724, 5.68, 10.814], [1.306, 0.767, 5.909], [0.179, 10.134, 6.204], [4.288, 8.699, 11.858], [0.671, 2.4, 7.882], [6.559, 8.65, 17.523], [3.73, 6.478, 6.733], [7.495, 7.1, 5.707], [4.457, 1.063, 10.192], [7.357, 3.101, 6.347], [5.026, 5.397, 20.834], [5.597, 3.396, 15.066], [7.431, 7.179, 24.131], [1.335, 3.69, 20.419], [10.341, 5.414, 20.881], [8.579, 1.929, 24.559], [8.022, 3.696, 18.944], [8.905, 3.68, 22.746], [5.286, 0.209, 18.945], [10.3, 8.885, 20.842], [3.329, 5.425, 24.556], [0.931, 3.676, 22.553], [0.892, 8.928, 24.512], [1.337, 0.186, 20.445], [9.067, 1.882, 19.206], [8.58, 8.927, 24.559], [6.518, 3.7, 20.492], [6.18, 3.681, 22.546], [1.126, 7.504, 17.107], [3.919, 1.885, 19.189], [1.327, 7.321, 20.471], [7.431, 3.679, 24.132], [3.335, 8.932, 24.555], [6.139, 8.93, 24.5], [4.771, 8.931, 23.026], [8.0, 0.173, 19.055], [10.023, 8.929, 23.037], [3.334, 1.929, 24.555], [1.401, 1.864, 16.89], [3.65, 3.679, 22.738], [2.532, 3.709, 15.422], [4.06, 9.614, 16.813], [2.368, 8.953, 20.765], [3.655, 7.18, 22.746], [10.382, 6.89, 15.788], [4.77, 1.931, 23.026], [7.434, 0.178, 24.132], [0.89, 1.93, 24.514], [10.022, 1.93, 23.038], [2.184, 3.678, 24.136], [6.538, 0.141, 20.489], [3.933, 1.314, 14.658], [8.903, 7.182, 22.741], [6.134, 5.43, 24.503], [2.184, 7.179, 24.137], [6.181, 7.178, 22.544], [0.933, 7.182, 22.552], [4.898, 2.093, 17.203], [3.654, 0.182, 22.739], [2.804, 0.197, 18.982], [9.19, 9.298, 17.03], [2.189, 0.179, 24.138], [10.358, 2.023, 20.816], [6.442, 7.159, 20.442], [5.061, 2.023, 20.847], [0.039, 0.15, 18.884], [2.39, 1.972, 20.675], [0.886, 5.433, 24.504], [8.038, 7.075, 18.978], [8.577, 5.432, 24.556], [4.768, 5.429, 23.028], [3.824, 5.53, 18.911], [6.138, 1.932, 24.499], [7.599, 8.866, 20.695], [0.034, 7.225, 18.788], [9.063, 5.398, 19.349], [5.084, 8.932, 20.85], [8.907, 0.179, 22.746], [0.933, 0.178, 22.557], [6.182, 0.178, 22.546], [9.027, 8.932, 19.203], [10.018, 5.432, 23.032], [5.368, 3.895, 18.812], [2.649, 7.541, 18.649], [6.549, 10.487, 15.393], [4.863, 0.556, 16.061], [7.697, 7.43, 15.122], [5.925, 4.048, 16.818], [4.11, 5.083, 13.455], [1.978, 5.554, 17.289], [1.259, 9.424, 16.656], [10.259, 4.264, 15.932], [4.047, 9.034, 18.952], [2.353, 5.528, 20.385], [7.538, 8.975, 16.14], [8.905, 5.787, 15.154], [3.109, 2.885, 12.563], [0.365, 9.745, 12.766], [5.073, 7.17, 18.964], [7.56, 4.868, 16.399], [0.113, 3.83, 18.733], [8.389, 3.39, 11.981], [1.185, 3.851, 16.942], [7.581, 1.948, 20.709], [0.726, 1.964, 12.63], [7.623, 5.41, 20.787], [0.123, 0.504, 16.613], [3.83, 3.34, 14.241], [9.233, 1.631, 17.194]]}, "structure_after_r2SCAN": {"cell_angstrom": [10.5, 10.5, 30.0], "elements": "O O O O Si O Si O O O O O Si O O Si Si Si O Si Si O O O Si O Si O O Si O O O Si O O O O O Si Si O O Si O O O O O Si Si O O O O O O Si Si O Si O O O Si Si O O Si O O Si O O Hf Hf O O O O O O O O O Hf Hf O Hf O Hf Hf Hf Hf O O Hf O Hf O O O O O O O O Hf Hf O Hf Hf Hf O O O Hf O O O O O O Hf O Hf O O O O O O Hf Hf O O O Hf O O O O Hf Hf O O O Nb O Nb O O O O Sn O Nb Sn O O O O O O Nb O O O Nb Nb O", "tags": "101100001101111010111001000011101101111100010001011101000000111001010010112112121122211212111222212212111212222211222221211211111212212111122212111111111111111111111111111", "positions_angstrom": [[6.453, 5.268, 12.607], [8.443, 6.073, 7.982], [8.942, 5.767, 13.003], [5.274, 10.071, 12.03], [9.724, 2.888, 8.463], [2.887, 0.908, 8.168], [4.263, 3.494, 7.135], [10.034, 6.24, 5.972], [0.844, 9.124, 10.296], [0.892, 7.324, 12.335], [4.219, 4.968, 6.469], [10.165, 6.493, 10.291], [3.323, 1.886, 9.409], [4.188, 8.302, 10.251], [1.066, 4.558, 11.69], [7.697, 0.242, 5.993], [10.242, 0.843, 13.005], [8.454, 5.959, 6.349], [4.519, 6.022, 16.58], [1.684, 3.039, 11.756], [5.05, 5.983, 12.285], [3.634, 6.554, 8.33], [2.22, 6.694, 6.166], [9.943, 1.021, 14.587], [1.938, 1.7, 7.081], [7.77, 4.581, 5.758], [6.352, 8.117, 6.252], [4.83, 7.526, 6.108], [7.883, 5.45, 10.449], [5.791, 0.458, 10.774], [6.732, 1.729, 11.041], [3.028, 2.708, 6.379], [8.906, 8.821, 9.177], [9.102, 5.649, 9.406], [8.655, 2.882, 7.276], [9.106, 2.049, 9.742], [4.97, 7.569, 12.637], [2.449, 4.299, 18.41], [2.082, 2.364, 10.338], [8.311, 2.044, 11.172], [7.491, 9.409, 8.636], [9.236, 10.458, 5.549], [0.541, 7.594, 8.067], [1.226, 8.86, 11.882], [6.641, 9.567, 5.52], [3.904, 3.24, 8.728], [10.012, 4.357, 9.098], [6.618, 9.921, 9.869], [6.643, 8.289, 7.835], [3.741, 6.779, 9.889], [7.928, 4.991, 12.013], [2.785, 9.157, 12.22], [7.672, 0.173, 7.627], [2.27, 6.448, 10.404], [0.144, 10.117, 7.834], [0.609, 8.67, 5.666], [5.844, 3.1, 6.964], [0.024, 8.908, 8.915], [0.727, 7.261, 6.466], [7.322, 1.73, 5.441], [0.944, 6.12, 11.226], [8.891, 0.865, 12.118], [4.754, 5.797, 10.692], [1.306, 0.767, 5.909], [0.179, 10.134, 6.204], [4.304, 8.793, 11.81], [0.671, 2.4, 7.882], [6.375, 9.121, 16.94], [3.73, 6.478, 6.733], [7.495, 7.1, 5.707], [4.437, 1.055, 10.168], [7.357, 3.101, 6.347], [4.857, 6.207, 20.659], [5.493, 4.01, 14.979], [7.215, 7.97, 23.854], [1.061, 4.47, 20.137], [10.091, 6.205, 20.586], [8.363, 2.721, 24.282], [7.659, 4.466, 18.576], [8.689, 4.472, 22.469], [5.044, 0.875, 18.546], [10.067, 9.651, 20.571], [3.112, 6.217, 24.279], [0.715, 4.468, 22.276], [0.676, 9.72, 24.234], [1.085, 0.994, 20.178], [8.776, 2.663, 18.902], [8.364, 9.719, 24.282], [6.238, 4.507, 20.22], [5.963, 4.473, 22.269], [0.844, 8.222, 16.827], [3.669, 2.699, 18.91], [1.048, 8.034, 20.182], [7.215, 4.471, 23.855], [3.118, 9.724, 24.278], [5.922, 9.722, 24.223], [4.554, 9.723, 22.749], [7.728, 0.921, 18.766], [9.806, 9.721, 22.76], [3.117, 2.721, 24.278], [1.118, 2.561, 16.705], [3.434, 4.471, 22.461], [2.354, 4.293, 15.273], [3.874, 10.096, 16.715], [2.122, 9.713, 20.419], [3.439, 7.971, 22.469], [10.165, 7.561, 15.483], [4.554, 2.723, 22.748], [7.218, 0.97, 23.855], [0.673, 2.722, 24.237], [9.806, 2.722, 22.761], [1.968, 4.469, 23.859], [6.274, 0.919, 20.185], [3.884, 1.826, 14.96], [8.687, 7.974, 22.464], [5.918, 6.222, 24.226], [1.968, 7.971, 23.859], [5.965, 7.969, 22.267], [0.717, 7.974, 22.275], [4.935, 2.844, 17.163], [3.438, 0.974, 22.462], [2.563, 1.017, 18.736], [8.999, 9.912, 16.834], [1.972, 0.97, 23.86], [10.096, 2.793, 20.523], [6.163, 7.896, 20.174], [4.824, 2.742, 20.546], [-0.234, 0.915, 18.638], [2.137, 2.782, 20.422], [0.67, 6.225, 24.227], [7.743, 7.852, 18.732], [8.36, 6.224, 24.278], [4.551, 6.22, 22.751], [3.478, 6.32, 18.44], [5.922, 2.724, 24.222], [7.318, 9.648, 20.428], [-0.258, 7.924, 18.517], [8.783, 6.169, 19.033], [4.821, 9.745, 20.582], [8.69, 0.971, 22.469], [0.716, 0.97, 22.279], [5.965, 0.97, 22.269], [8.759, 9.68, 18.966], [9.802, 6.224, 22.754], [5.009, 4.765, 18.628], [2.322, 8.253, 18.391], [6.449, 11.153, 15.223], [4.915, 1.027, 16.283], [7.643, 8.086, 14.574], [5.807, 4.763, 16.67], [3.952, 5.289, 13.222], [1.784, 6.293, 17.006], [1.079, 10.141, 16.517], [10.064, 4.926, 15.668], [3.675, 9.756, 18.794], [2.112, 6.264, 20.067], [7.476, 9.566, 15.701], [8.737, 6.395, 14.846], [3.037, 2.941, 12.633], [0.411, 9.895, 12.799], [4.752, 7.929, 18.726], [7.407, 5.685, 16.19], [-0.188, 4.586, 18.458], [8.392, 3.443, 11.97], [0.984, 4.529, 16.684], [7.324, 2.731, 20.394], [0.61, 2.095, 12.488], [7.41, 6.158, 20.495], [-0.12, 1.159, 16.458], [3.709, 3.678, 14.24], [8.945, 2.307, 16.91]]}, "run_times": ["melt and quench of 2 cells with the learned potential PET-MAD, 64 runs (171 atoms): 3,361 to 6,929 s each on 4 vCPUs (AMD EPYC, Intel Xeon).", "r²SCAN relaxation, 128 runs (171 atoms): 155 to 892 s each on 16 vCPUs (AMD EPYC, Intel Xeon).", "HSE06 single point, 4 runs (171 atoms): 633 to 824 s each on 16 vCPUs (AMD EPYC, Intel Xeon)."]}